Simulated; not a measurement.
{"formula": "Ba2LaBiO6", "space_group": "C2/m", "property": "electric field gradients and quadrupole couplings", "method": {"name": "r²SCAN", "program": "dft", "known_error": "In our tests on 74 crystals, 83 quadrupole couplings of various elements lay typically 10% from the measured ones, and within 25% four times in five, though small ones can be far off."}, "notes": ["The gradients are for atoms at rest. Vzz is the tensor's principal value of largest size. A coupling is the size of eQVzz/h, for the isotope's tabulated quadrupole moment Q (Stone, IAEA, INDC(NDS)-0833, 2021, and for Bi arXiv:2503.19488). A site's number counts its element's sites in the structure's order. The gradients are calculated with harder PAW data than usual, which can change the gradients at elements other than Bi by about a tenth.", "Spin–orbit coupling is left out, which can move the gradients at and beside Bi. In our tests it moved some heavy elements' by next to nothing, and Bi's in Bi₂Se₃ by over half.", "The remaining notes are on the crystal's structure and ground state.", "The gap in r²SCAN is typically 20 to 30% too narrow, by our tests."], "structure": {"cell": {"a": 10.717, "b": 6.204, "c": 6.27, "beta": 125.12}, "sites": [["Ba", "4i", 0.2475, 0, 0.7392], ["La", "2a", 0, 0, 0], ["Bi", "2d", 0, 0.5, 0.5], ["O", "4i", 0.2659, 0, 0.189], ["O", "8j", 0.0427, 0.2614, 0.3097]], "relaxed_in": "r²SCAN", "starting_structure": "a calculated one from the Materials Project"}, "values": {"sites": {"Ba": {"Vzz_1e21_V_per_m2": -6.66, "asymmetry": 0.68, "isotope": "137Ba", "quadrupole_coupling_size_MHz": 38.0, "highest_NQR_line_MHz": 20.4}, "La": {"Vzz_1e21_V_per_m2": -3.89, "asymmetry": 0.54, "isotope": "139La", "quadrupole_coupling_size_MHz": 19.4, "highest_NQR_line_MHz": 4.02}, "Bi": {"Vzz_1e21_V_per_m2": -1.61, "asymmetry": 0.51, "Vzz_axis": "at 54° to its shortest bond (to O)", "isotope": "209Bi", "quadrupole_coupling_size_MHz": 16.4, "highest_NQR_line_MHz": 2.68}, "O1": {"Vzz_1e21_V_per_m2": 8.02, "asymmetry": 0.23, "isotope": "17O", "quadrupole_coupling_size_MHz": 4.97, "highest_NQR_line_MHz": 1.47}, "O2": {"Vzz_1e21_V_per_m2": 7.6, "asymmetry": 0.09, "isotope": "17O", "quadrupole_coupling_size_MHz": 4.7, "highest_NQR_line_MHz": 1.41}}}, "ground_state": {"method": "r²SCAN", "program": "dft", "energy_above_hull_meV_per_atom": 0, "magnetic_order": "none"}, "notes_on_the_results": {"notes": ["By Löwdin's projections, Bi's p orbital along the axis of Vzz holds 0.57 electrons, and the two across it 0.57 each on average. These counts move charge from anions to cations, so they compare only between sites with like neighbours, and to about 0.03 electron. So small an imbalance says little about the gradient."]}, "run_times": {"this_property": ["r²SCAN single point with electric field gradients (10 atoms, 6×6×6 k-mesh, 800 eV cutoff): 24 s on 4 vCPUs (AMD EPYC).", "r²SCAN single point (10 atoms, 6×6×6 k-mesh): 13 s on 4 vCPUs (AMD EPYC).", "Together these used 2.5 vCPU-minutes."]}}